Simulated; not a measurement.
{"formula": "NbWIr6", "space_group": "P4/mmm", "property": "orbital make-up of the electronic states", "method": {"name": "r²SCAN, with Löwdin's projections of the states", "program": "our DFT code", "known_error": "In our tests on 61 crystals, our DFT code and VASP agreed within 0.05 eV on a centre and 1 point on a share nine times in ten, but another choice of orbitals often changes a share by 10 to 60% of itself, and typically moves a centre by 0.1 eV, or by 0.3 for an early metal's d and 0.7 for a metal's p."}, "notes": ["Our DFT code projects the states on free atoms' orbitals, made orthogonal by Löwdin's method, and our own script averages over energy, so counts and shares are approximate.", "A shell's centre is the mean energy of the middle 80% of its filled states, over all its element's atoms, and its marks are the means around their 10% and 90% points. Its count includes its share of the bonds, so a formally empty shell has one too.", "Energies are from the Fermi level, and states are counted down to −12 eV, or −17 for Nb 4d and W 5d. A shell may have gaps between its marks, so its centre is a mean and needn't be a level. Weight in a distant band can pull a mark far out, and the centre too.", "Densities of states are of both spins, and are converged to about 5%, except beside narrow peaks and in dips. Those at the Fermi level are averaged over about 0.1 eV, so beside a steep edge they take in its tail.", "The rest of the states lies in shells that aren't named, such as most elements' outer s, or in no orbital, as between the atoms. Most metals' empty p shells aren't projected on, so their neighbours' counts and shares take in part of that weight.", "These states are calculated without spin–orbit coupling, which would split Ir 5d and W 5d."], "values": {"filled_shells": {"Nb 4d": {"electrons_per_atom": 4.1, "centre_eV": -4.06, "lower_mark_eV": -7.0, "upper_mark_eV": -1.4}, "W 5d": {"electrons_per_atom": 4.8, "centre_eV": -4.31, "lower_mark_eV": -7.1, "upper_mark_eV": -1.4}, "Ir 5d": {"electrons_per_atom": 7.9, "centre_eV": -3.99, "lower_mark_eV": -6.7, "upper_mark_eV": -1.4}}, "states_at_the_fermi_level_per_eV_per_atom": 0.4, "mean_states_per_eV_per_atom_in_ranges_from_the_fermi_level": {"−1.5 to 0 eV": 0.55, "−0.3 to 0 eV": 0.35, "0 to 0.3 eV": 0.51, "0 to 1.5 eV": 0.97}, "shares_at_the_fermi_level_percent": {"Ir 5d": 68, "W 5d": 14, "Nb 4d": 11, "the rest": 7}, "states_at_the_fermi_level_per_eV_per_atom_of_its_element": {"Nb 4d": 0.36, "W 5d": 0.45, "Ir 5d": 0.36}}, "structure": {"cell": {"a": 5.496, "c": 3.883}, "sites": [["Nb", "1a", 0, 0, 0], ["W", "1c", 0.5, 0.5, 0], ["Ir", "2f", 0, 0.5, 0], ["Ir", "4k", 0.2536, 0.2536, 0.5]], "relaxed_in": "r²SCAN", "starting_structure": "a calculated one from the Alexandria database"}, "ground_state": {"method": "r²SCAN", "program": "our DFT code", "energy_above_hull_meV_per_atom": 31, "magnetic_order": "none"}, "notes_on_the_results": {"notes": ["Within 1.5 eV of the Fermi level the density of states, per eV and atom and averaged over about 0.1 eV, is highest (1.29) at +0.75 eV. Within 1.5 eV of the Fermi level it is lowest (0.30) at −0.30 eV."]}, "run_times": {"this_property": ["Our DFT code, r²SCAN single point with density of states (8 atoms, 441 k-points, 2,448-point k-mesh for the density of states): 21 s on 16 vCPUs (Intel Xeon)."]}}